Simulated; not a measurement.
{"formula": "Ag6Al5", "space_group": "P1", "property": "plasma frequency and Fermi velocity", "method": {"name": "r²SCAN", "program": "The DFT code and BoltzTraP2 26.3.1", "known_error": "In our tests on 28 metals, its plasma frequencies missed the measured ones by 13% in the median and were mostly too high, most of all in the magnets Fe and FeSn, at 1.7 and 2.6 times the measured."}, "notes": ["BoltzTraP2 interpolated the bands from 13682 irreducible k-points. The sums over the Fermi surface are at 300 K, without spin–orbit coupling. The plasma frequency is Drude's, unscreened. All electrons are taken to have one mean free path λ, which isn't calculated. Correlations that make electrons heavier are left out."], "caution": "The crystal's structure or ground state is in some doubt; see the notes after the results.", "values": {"plasma_frequency_eV": 5.62, "rms_fermi_velocity_1e5_m_per_s": 8.06, "resistivity_times_mean_free_path_1e-16_ohm_m2": 13.5, "lowest_plasma_frequency_eV": 5.0, "highest_plasma_frequency_eV": 6.34, "resistivity_times_mean_free_path_along_best_axis_1e-16_ohm_m2": 11.0, "resistivity_times_mean_free_path_along_worst_axis_1e-16_ohm_m2": 16.5}, "structure": {"cell": {"a": 4.871, "b": 4.967, "c": 7.646, "alpha": 97.71, "beta": 91.34, "gamma": 99.5}, "sites": [["Ag", "1a", 0, 0, 0], ["Ag", "1a", 0.0629, 0.537, 0.1852], ["Ag", "1a", 0.2421, 0.6181, 0.5509], ["Ag", "1a", 0.3652, 0.1704, 0.7238], ["Ag", "1a", 0.4556, 0.7115, 0.9165], ["Ag", "1a", 0.6178, 0.8297, 0.2917], ["Al", "1a", 0.1619, 0.0859, 0.3644], ["Al", "1a", 0.529, 0.2655, 0.0958], ["Al", "1a", 0.7067, 0.3667, 0.4598], ["Al", "1a", 0.8098, 0.9063, 0.6451], ["Al", "1a", 0.9044, 0.4514, 0.8246]], "relaxed_in": "r²SCAN", "starting_structure": "a calculated one from the Alexandria database"}, "ground_state": {"method": "r²SCAN", "program": "dft", "energy_above_hull_meV_per_atom": 44, "magnetic_order": "none"}, "notes_on_the_results": {"notes": ["The plasma frequency is 6.34 eV at 16° from [11−1], 5.45 at 16° from the normal to the bc plane and 5.00 at 15° from the normal to the ac plane, with a root mean square of 5.62. On their own k-mesh, these sums have 0.31 states per eV and atom at the Fermi level.", "The resistivity times λ is 11.0 × 10⁻¹⁶ Ω m² at 19° from c, 14.3 at 10° from a and 16.5 at 18° from the normal to the ac plane, with a harmonic mean of 13.5.", "The remaining notes are on the crystal's structure and ground state.", "Another structure of this formula, one from Alexandria in space group Cm, lies 8 meV per atom below the crystal."]}, "run_times": {"this_property": ["r²SCAN single point with band energies, 27 runs (11 atoms, 240 k-points): from 21 s (bands at 226 k-points) to 61 s (bands at 951 k-points) on 16 vCPUs, summing to 16 min.", "BoltzTraP2, band interpolation and Boltzmann transport, 3 runs (11 atoms): from 9 s (5 bands, 226 irreducible k-points) to 17 s (6 bands, 1,711 irreducible k-points) on 4 vCPUs (AMD EPYC), summing to 37 s.", "BoltzTraP2, band interpolation and Boltzmann transport, 2 runs (11 atoms, 6 bands): 52 s (4,754 irreducible k-points) and 9.0 min (13,682 irreducible k-points) on 32 vCPUs (Intel Xeon).", "Together these used 9.5 vCPU-hours."]}}